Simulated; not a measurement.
{"formula": "Ca2LaAgTe4", "space_group": "P2/m", "property": "band gap", "method": {"name": "HSE06, without phonons or spin–orbit coupling, but for the values that name the coupling", "program": "dft", "known_error": "In our tests on 80 compounds of Cu or Ag, HSE06 missed the measured gap by 0.35 eV on average, and was usually too narrow."}, "notes": ["The change that spin–orbit coupling makes to the gap is from HSE06 made self-consistent with it.", "Coordinates of k are in the reciprocal axes of the conventional cell."], "structure": {"cell": {"a": 7.672, "b": 4.517, "c": 7.808, "beta": 109.72}, "sites": [["Ag", "1a", 0, 0, 0], ["Ca", "1f", 0, 0.5, 0.5], ["Ca", "1g", 0.5, 0, 0.5], ["La", "1e", 0.5, 0.5, 0], ["Te", "2m", 0.2451, 0, 0.746], ["Te", "2n", 0.2413, 0.5, 0.2444]], "relaxed_in": "r²SCAN+rVV10", "starting_structure": "a calculated one from the Alexandria database"}, "values": {"band_gap_eV": 1.25, "gap_type": "indirect", "valence_top_at": "zone-boundary point k = (0.5, 0, 0)", "conduction_bottom_at": "Γ", "least_direct_gap_eV": 1.48, "least_direct_gap_at": "Γ", "band_gap_with_spin_orbit_eV": 1.17, "least_direct_gap_with_spin_orbit_eV": 1.22}, "ground_state": {"method": "r²SCAN+rVV10", "program": "dft", "energy_above_hull_meV_per_atom": 94, "band_gap_eV": 0.91, "band_gap_with_spin_orbit_eV": 0.85, "magnetic_order": "none"}, "run_times": {"this_property": ["HSE06 single point with band energies, 2 runs (8 atoms): 13 s (18 k-points, bands at 1 k-point) and 31 s (54 k-points, bands at 9 k-points) on 16 vCPUs (AMD EPYC).", "HSE06 single point (8 atoms, 54 k-points): 20 s on 16 vCPUs (AMD EPYC).", "HSE06+SOC single point with band energies (8 atoms, 18 k-points, bands at 1 k-point): 53 s on 16 vCPUs (AMD EPYC).", "Together these used 31 vCPU-minutes."]}}